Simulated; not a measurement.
{"formula": "Tl3Bi2Cl9", "space_group": "P321", "property": "refractive index and optical absorption", "method": {"name": "r²SCAN with spin–orbit coupling, by independent particles, with the shift that would give HSE06's gap without the coupling, and without excitons, local fields or phonons", "program": "dft", "known_error": "In our tests it missed 15 measured gaps of compounds of Tl, Pb or Bi by 0.4 eV on average, mostly too low, and eight refractive indices were 4% too high."}, "notes": ["Each transition is smeared by 0.1 eV, which limits how well an onset is placed.", "In our tests on five halides of Tl or Pb, HSE06's gap with the coupling was 0.4 to 1.0 eV narrower than the measured one.", "The remaining notes are on the crystal's structure and ground state.", "Without spin–orbit coupling, the gap in r²SCAN+rVV10 of a compound of Pb, Bi or Po can be far wider than the real one, as it is in PbTe and Bi₂Te₃.", "With spin–orbit coupling a gap in r²SCAN+rVV10 is usually too narrow, so it needn't be nearer the real one than the gap without."], "caution": "The crystal's structure or ground state is in some doubt; see the notes after the results.", "values": {"refractive_index_at_long_wavelengths": 2.1, "electronic_permittivity": 4.43, "refractive_index_at_589_nm": 2.23, "birefringence_at_long_wavelengths": 0.005, "birefringence_at_589_nm": 0.009, "abbe_number": 10, "onset_of_direct_absorption_at_1_per_μm_eV": 2.99, "onset_above_band_gap_eV": 0.21, "onset_of_direct_absorption_at_10_per_μm_eV": 3.2, "direct_absorption_at_589_nm_per_μm": 0, "efficiency_of_an_ideal_solar_cell_0.5_μm_thick_by_direct_absorption_percent": 4.3}, "structure": {"cell": {"a": 7.349, "c": 9.365}, "sites": [["Tl", "1a", 0, 0, 0], ["Tl", "2d", "1/3", "2/3", 0.3816], ["Bi", "2d", "1/3", "2/3", 0.8136], ["Cl", "3e", 0.426, 0, 0], ["Cl", "6g", 0.1278, 0.7956, 0.6589]], "relaxed_in": "r²SCAN+rVV10", "starting_structure": "a calculated one, made by putting other elements into a structure from the Materials Project or the Crystallography Open Database and relaxing it with the learned potential PET-OMat"}, "ground_state": {"method": "r²SCAN+rVV10", "program": "dft", "energy_above_hull_meV_per_atom": 57, "magnetic_order": "none"}, "notes_on_the_results": {"notes": ["Every transition is moved up by 0.44 eV, which without the coupling would make the least direct gap 4.09 eV, as in HSE06. The coupling narrows r²SCAN's least direct gap by 1.10 eV, to 2.55 eV, which the shift makes 2.99 eV. It narrows r²SCAN's band gap by 1.14 eV, and the same change turns the 3.92 eV in HSE06 into 2.79 eV.", "Up to 10 eV, the mean ε₂, smoothed by 0.1 eV, has peaks of 6.6 at 5.4 eV and 6.3 at 7.1 eV.", "Sunlight (AM1.5G) offers 3.2 mA/cm² above the band gap of 2.79 eV, of which a film 500 nm thick on a mirror, with no reflection at its front, absorbs 1.9 by direct transitions. With only the radiative loss of a perfect absorber with that gap, a film's efficiency would be 4.3%.", "Without the coupling, by the same functional and shift, absorption would reach 1 per μm at 4.09 eV, which is 0.17 eV above its band gap of 3.92 eV; the index at 589 nm would be 2.14; the Abbe number would be 17.0; a film's efficiency would be 0.0%.", "The remaining notes are on the crystal's structure and ground state.", "The crystal's relaxation moved far from the starting structure."]}, "run_times": {"this_property": ["r²SCAN single point, 2 runs (14 atoms): 8 s (18 k-points) and 15 s (100 k-points) on 4 vCPUs (AMD EPYC).", "r²SCAN single point with band energies, 3 runs (14 atoms, 18 k-points): from 12 s (bands at 14 k-points) to 32 s (bands at 24 k-points) on 4 vCPUs, summing to 71 s.", "HSE06 single point with band energies (14 atoms, 18 k-points, bands at 3 k-points): 29 s on 16 vCPUs (Intel Xeon).", "r²SCAN+SOC single point with band energies (14 atoms, 18 k-points, with a search for the band edges over many further k-points): 19 s on 16 vCPUs (Intel Xeon).", "r²SCAN+SOC single point with independent-particle optics (14 atoms, 72 k-points, 1,944-point k-mesh for the optics, 286 bands): 8.5 min on 16 vCPUs (AMD EPYC).", "r²SCAN single point with independent-particle optics (14 atoms, 72 k-points, 1,944-point k-mesh for the optics, 143 bands): 71 s on 16 vCPUs (AMD EPYC).", "r²SCAN single point with independent-particle optics (14 atoms, 36 k-points, 143 bands, k·p interpolation between the k-points): 53 s on 4 vCPUs (AMD EPYC).", "Together these used 3.0 vCPU-hours."]}}